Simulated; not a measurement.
{"formula": "Cu2SnTe2", "space_group": "C2/c", "property": "electric field gradients and quadrupole couplings", "method": {"name": "r²SCAN+rVV10", "program": "dft", "known_error": "In our tests on 74 crystals, 83 quadrupole couplings of various elements lay typically 10% from the measured ones, and within 25% four times in five, though small ones can be far off."}, "notes": ["The gradients are for atoms at rest. Vzz is the tensor's principal value of largest size. A coupling is the size of eQVzz/h, for the isotope's tabulated quadrupole moment Q (Stone, IAEA, INDC(NDS)-0833, 2021). A site's number counts its element's sites in the structure's order.", "Spin–orbit coupling is left out, which can move the gradients at and beside Sn and Te. In our tests it moved some heavy elements' by next to nothing, and Bi's in Bi₂Se₃ by over half.", "The remaining notes are on the crystal's structure and ground state.", "r²SCAN+rVV10 puts Cu's and Ag's filled d levels too high, so such a compound's gap is typically 0.6 to 1.1 eV too narrow, and can close."], "values": {"sites": {"Cu": {"Vzz_1e21_V_per_m2": 5.91, "asymmetry": 0.45, "Vzz_axis": "at 88° to its shortest bond (to Cu)", "isotope": "63Cu", "quadrupole_coupling_size_MHz": 31.4, "highest_NQR_line_MHz": 16.2}, "Sn": {"Vzz_1e21_V_per_m2": -6.61, "asymmetry": 0.44}, "Te1": {"Vzz_1e21_V_per_m2": -13.8, "asymmetry": 0.02}, "Te2": {"Vzz_1e21_V_per_m2": -10.9, "asymmetry": 0.13}}}, "structure": {"cell": {"a": 8.28, "b": 13.012, "c": 6.256, "beta": 129.57}, "sites": [["Cu", "8f", 0.1658, 0.0321, 0.0598], ["Sn", "4e", 0, 0.393, 0.25], ["Te", "4e", 0, 0.13, 0.25], ["Te", "4e", 0, 0.6313, 0.25]], "relaxed_in": "r²SCAN+rVV10", "starting_structure": "a calculated one from the Alexandria database"}, "ground_state": {"method": "r²SCAN+rVV10", "program": "dft", "energy_above_hull_meV_per_atom": 116, "magnetic_order": "none"}, "notes_on_the_results": {"notes": ["By Löwdin's projections, Cu's d orbitals hold 9.81 electrons, and dxy + dx²−y² − (dxz + dyz)/2 − dz² is −0.05, with z along the axis of Vzz. These counts move charge from anions to cations, so they compare only between sites with like neighbours, and to about 0.03 electron. A positive imbalance makes Vzz more positive, but uneven p orbitals, which aren't counted, often outweigh it."]}, "run_times": {"this_property": ["r²SCAN+rVV10 single point with electric field gradients (10 atoms, 144 k-points): 29 s on 4 vCPUs (AMD EPYC).", "r²SCAN+rVV10 single point (10 atoms, 144 k-points): 37 s on 4 vCPUs (AMD EPYC).", "Together these used 4.4 vCPU-minutes."]}}